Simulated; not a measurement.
{"formula": "HfZr3O8", "space_group": "P-1", "property": "refractive index and optical absorption", "method": {"name": "r²SCAN by independent particles, moved to HSE06's gap, without excitons, local fields, phonons or spin–orbit coupling", "program": "dft", "known_error": "In our tests on 54 crystals with direct gaps over 1.2 eV, it missed the refractive index measured below the gap by 3% on average, while Abbe numbers were about a quarter too high, and absorption near the edge was often only half the measured."}, "notes": ["Coordinates of k are in the reciprocal axes of the conventional cell.", "The remaining notes are on the crystal's structure and ground state.", "The gap in r²SCAN is typically 20 to 30% too narrow, by our tests."], "structure": {"cell": {"a": 5.144, "b": 5.322, "c": 10.43, "alpha": 89.94, "beta": 89.92, "gamma": 80.59}, "sites": [["Hf", "2i", 0.2236, 0.2091, 0.2291], ["Zr", "2i", 0.2233, 0.2091, 0.7292], ["Zr", "2i", 0.2245, 0.7098, 0.021], ["Zr", "2i", 0.224, 0.7095, 0.5214], ["O", "2i", 0.0488, 0.9766, 0.8782], ["O", "2i", 0.0497, 0.4786, 0.8709], ["O", "2i", 0.052, 0.9795, 0.3781], ["O", "2i", 0.0527, 0.4774, 0.3706], ["O", "2i", 0.4295, 0.3435, 0.583], ["O", "2i", 0.4305, 0.3447, 0.0842], ["O", "2i", 0.4308, 0.8467, 0.1667], ["O", "2i", 0.4322, 0.8427, 0.6669]], "relaxed_in": "r²SCAN", "starting_structure": "an ordered model of a disordered alloy, made by putting other elements into a structure from the Materials Project or the Crystallography Open Database and relaxing it with the learned potential PET-OMat"}, "values": {"refractive_index_at_long_wavelengths": 2.1, "electronic_permittivity": 4.42, "refractive_index_at_589_nm": 2.14, "refractive_index_at_589_nm_by_polarisation": {"at 9° from b": 2.09, "at 4° from c": 2.16, "at 19° from a": 2.17}, "birefringence_at_long_wavelengths": 0.078, "birefringence_at_589_nm": 0.084, "abbe_number": 41, "onset_of_direct_absorption_at_1_per_μm_eV": 5.36, "onset_above_band_gap_eV": 0.07, "onset_of_direct_absorption_at_10_per_μm_eV": 6.12, "direct_absorption_at_589_nm_per_μm": 0, "efficiency_of_an_ideal_solar_cell_0.5_μm_thick_by_direct_absorption_percent": 0.0}, "ground_state": {"method": "r²SCAN", "program": "dft", "energy_above_hull_meV_per_atom": 0, "magnetic_order": "none"}, "notes_on_the_results": {"notes": ["Every transition is moved up by 1.07 eV, which makes the least direct gap 5.35 eV, as in HSE06. The band gap in HSE06 is 5.29 eV, and without phonons nothing is absorbed between the two.", "The transition across r²SCAN's least direct gap, at a point near k = (0.47, −0.15, 0.01), is weak: its Kane energy 2|p|²/m is 0.54 eV, as a mean over polarisations. The first transition at that point whose mean Kane energy is 1 eV or more lies 1.56 eV higher.", "Some polarisation reaches 1 per μm at 5.35 eV, and at 5.89 eV all of them do, a spread of 0.54 eV. The first polarisation lies along c and the last at 36° from b, 89° apart.", "Up to 12 eV, the mean ε₂, smoothed, has a peak of 8.1 at 10.5 eV.", "The onsets share the error of HSE06's gap. In our tests on crystals other than halides to which it gave 4 to 6 eV, HSE06 missed 14 measured band gaps by 0.4 eV on average, nearly always too narrow, and 28 edges of absorption by as much, either way."]}, "run_times": {"this_property": ["HSE06 single point with band energies (24 atoms, 18 k-points, bands at 6 k-points): 35 s on 16 vCPUs (Intel Xeon).", "r²SCAN single point with independent-particle optics, 2 runs (24 atoms, 64 k-points): 15 s (1 k-point for the optics, 79 empty bands) and 5.2 min (105 empty bands) on 16 vCPUs (AMD EPYC).", "Together these used 97 vCPU-minutes."]}}